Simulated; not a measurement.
{"formula": "Hf3TaRu4", "space_group": "P4/mmm", "property": "relaxed structure and formation energy", "method": {"name": "r²SCAN", "program": "our DFT code", "known_error": "On alloys and other crystals with few anions or none in our tests, it missed measured formation enthalpies by 0.05 eV per atom and volumes by 1.5% on average. Its competing phases and elements may have used any of our builds. Put on one zero, their energies agreed within 0.13 meV per atom in nine of ten, but about one magnetic run in fifty ended in another state."}, "notes": ["A learned potential took the relaxation's first steps, and DFT finished it. No distortion of lower symmetry was looked for, except any that an order of spins or orbitals brings, so the crystal may be unstable against one.", "The values with spin–orbit coupling rest on a further run, with no atom moved. All the others leave it out. In our tests on six compounds, our DFT code and VASP differed by 0.01 eV per atom on average in the coupling's effect on the formation energy.", "The hull is built from a list of measured and predicted phases of these elements, in the same method. Most of those were relaxed by a learned potential and then loosely by DFT, which in a few left the potential's cell as it was.", "In our tests the cohesive energies of 22 transition metals missed by 0.4 eV per atom on average, and a compound carries its elements' errors in proportion.", "The states at the Fermi level are averaged over about 0.1 eV.", "A label such as Hf1 counts that element's sites, in the structure's order.", "The formation energy is relative to hcp Hf, bcc Ta and hcp Ru.", "Our list of phases has no other structure of this formula, so none was compared."], "values": {"formation_energy_eV_per_atom": -0.733, "energy_above_hull_meV_per_atom": 22, "cohesive_energy_eV_per_atom": 7.26, "band_gap_eV": 0.0, "states_at_fermi_level_per_eV_per_atom": 0.45, "unenhanced_sommerfeld_coefficient_mJ_per_K2_per_mol_of_atoms": 1.05, "density_g_per_cm3": 14.07, "volume_Å3_per_atom": 16.53, "magnetic_order": "none", "formation_energy_with_spin_orbit_eV_per_atom": -0.744, "band_gap_with_spin_orbit_eV": 0.0, "states_at_fermi_level_with_spin_orbit_per_eV_per_atom": 0.44, "dimensions_of_bonding": 3, "is_polar": false, "nearest_neighbours_Å": {"Ta–Ru": 2.74, "Hf–Ru": 2.78}, "neighbours": {"Hf1": "8 Ru at 2.79 Å and 6 Hf (4 at 3.21 and 2 at 3.23 Å)", "Hf2": "8 Ru (4 at 2.78 and 4 at 2.81 Å), 1 Ta at 3.19 Å and 5 Hf (4 at 3.21 and 1 at 3.23 Å)", "Ta": "8 Ru at 2.74 Å, 2 Hf at 3.19 Å and 4 Ta at 3.21 Å", "Ru1": "8 Hf (4 at 2.78 and 4 at 2.79 Å) and 6 Ru (4 at 3.21, 1 at 3.25 and 1 at 3.26 Å)", "Ru2": "4 Ta at 2.74 Å, 4 Hf at 2.81 Å and 6 Ru (1 at 3.08, 4 at 3.21 and 1 at 3.26 Å)"}, "lowest_mixture_of_other_formulas": [{"formula": "HfRu", "space_group": "Pm-3m", "share_of_atoms": 0.75, "formation_energy_eV_per_atom": -0.864, "structure_is_from": "the Materials Project"}, {"formula": "TaRu", "space_group": "P2/m", "share_of_atoms": 0.25, "formation_energy_eV_per_atom": -0.429, "structure_is_from": "our own calculations"}], "energy_above_that_mixture_meV_per_atom": 22}, "structure": {"cell": {"a": 3.21, "c": 12.84}, "sites": [["Hf", "1a", 0, 0, 0], ["Hf", "2g", 0, 0, 0.2514], ["Ta", "1b", 0, 0, 0.5], ["Ru", "2h", 0.5, 0.5, 0.1266], ["Ru", "2h", 0.5, 0.5, 0.3802]], "relaxed_in": "r²SCAN", "before_relaxation": {"source": "a calculated one from the Alexandria database", "space_group": "P4/mmm", "cell": {"a": 3.228, "c": 12.865}, "sites": [["Hf", "1a", 0, 0, 0], ["Hf", "2g", 0, 0, 0.252], ["Ta", "1b", 0, 0, 0.5], ["Ru", "2h", 0.5, 0.5, 0.1265], ["Ru", "2h", 0.5, 0.5, 0.3799]]}}, "notes_on_the_results": {"notes": ["The relaxed crystal is itself among the listed phases, one from Alexandria.", "No lower state came from starting with parallel or opposed spins."]}, "run_times": {"relaxation_and_ground_state": ["The learned potential PET-MAD, first guess at the structure, which DFT may not use (8 atoms): 16 s on 4 vCPUs (AMD EPYC).", "Our DFT code, r²SCAN single point, 10 runs: from 9 s (8 atoms, 256 k-points, light settings) to 79 s (16 atoms, 128 k-points, spin-polarised, light settings) on 4 vCPUs, summing to 4.4 min.", "Our DFT code, r²SCAN single point (16 atoms, 128 k-points, spin-polarised, light settings): 12 s on 16 vCPUs (AMD EPYC 9R45).", "Our DFT code, r²SCAN relaxation (8 atoms, 256 k-points, 5 steps): 9 s on 16 vCPUs (AMD EPYC).", "Our DFT code, r²SCAN relaxation (8 atoms, 676 k-points, 4 steps): 16 s on 4 vCPUs (AMD EPYC 9R45).", "Our DFT code, r²SCAN single point with band energies (8 atoms, 324 k-points, bands at 175 k-points): 64 s on 4 vCPUs (AMD EPYC 7R43).", "Our DFT code, r²SCAN single point with density of states (8 atoms, 243 k-points, 1,944-point k-mesh for the density of states): 11 s on 4 vCPUs (AMD EPYC).", "Our DFT code, r²SCAN+SOC single point with density of states (8 atoms, 243 k-points, 1,944-point k-mesh for the density of states): 22 s on 16 vCPUs (AMD EPYC).", "Together these used 36 vCPU-minutes."]}}